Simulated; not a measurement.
{"formula": "Ho", "space_group": "P6_3/mmc", "property": "relaxed structure and ground state", "method": {"name": "r²SCANh", "program": "our DFT code", "in_general": "The crystal is relaxed with density functional theory in our DFT code, a plane-wave PAW code, using r²SCANh, a hybrid of r²SCAN with a tenth of exact exchange, with spin. DFT starts from a learned potential's guess (PET-MAD or PET-OMat) where that lies near the starting structure, and from the starting structure too where the guess goes far. A few collinear magnetic orders are tried wherever a moment survives, and the relaxation keeps the starting symmetry unless such an order lowers it. All this is at 0 K, for perfectly ordered crystals, without zero-point energy, spin–orbit coupling, a Hubbard U or long-range dispersion forces. Here r²SCAN relaxes each crystal first and searches its magnetic orders. r²SCANh then relaxes it again on a coarser k-mesh, and its energy is corrected to the usual mesh by the change that r²SCAN shows between the two. That leaves an error of about 2 meV per atom in an insulator, and up to 20 in a metal. Where both functionals give a crystal no moments and a gap of over 0.15 eV, and r²SCAN shows that the coarser mesh displaces its structure, that is corrected in the same way.", "caveats": ["In a magnetic alloy or element, r²SCANh has several states of the d orbitals, and one of lower symmetry may lie below this one. In our tests in HSE06 one did in four of eight such metals, by 0.04 to 0.21 eV per atom. Opposed spins can themselves lower the symmetry and reach such a state, so the difference between the two orders may be off by as much.", "Holding 4f in the core can leave false steps in formation energy against La and Lu, which keep it in the valence. We haven't measured them in r²SCANh. A frozen 4f shell overstates the lanthanides' contraction. In our r²SCAN tests against measured cells, insulators' volumes were typically 2% too large with Pr or Nd and 1 to 2% too small with Dy to Tm, against 0.5% too large with Y, La or Lu.", "Our PAW files hold the 4f electrons of Ho in the core, as those of a trivalent ion, so its 4f moments and levels are left out unless a method treats that shell by name."]}, "notes": ["Ho is calculated as trivalent, with its 4f electrons held in the core, so their moment and levels are left out. Its PAW file is pslibrary's, regenerated by Quantum ESPRESSO 7.5's atomic code with an added f projector that was set by agreement with VASP.", "Holding 4f in the core can leave false steps in formation energy against La and Lu, which keep it in the valence. We haven't measured them in r²SCANh. A frozen 4f shell overstates the lanthanides' contraction. In our r²SCAN tests against measured cells, insulators' volumes were typically 2% too large with Pr or Nd and 1 to 2% too small with Dy to Tm, against 0.5% too large with Y, La or Lu.", "In a magnetic alloy or element, r²SCANh has several states of the d orbitals, and one of lower symmetry may lie below this one. In our tests in HSE06 one did in four of eight such metals, by 0.04 to 0.21 eV per atom. Opposed spins can themselves lower the symmetry and reach such a state, so the difference between the two orders may be off by as much.", "r²SCANh began from r²SCAN's result, and ran on a coarser k-mesh. Its energy is corrected to the usual mesh by the change that r²SCAN shows between the two, which in a metal leaves it uncertain by 5 to 20 meV per atom."], "structure": {"cell": {"a": 3.58, "c": 5.774}, "sites": [["Ho", "2c", "1/3", "2/3", 0.25]], "relaxed_in": "r²SCANh", "starting_structure": "a measured one from the Crystallography Open Database", "before_relaxation": {"space_group": "P6_3/mmc", "cell": {"a": 3.577, "c": 5.616}, "sites": [["Ho", "2c", "1/3", "2/3", 0.25]]}}, "values": {"volume_Å3_per_atom": 32.04, "density_g_per_cm3": 8.55, "formation_energy_eV_per_atom": 0.0, "band_gap_eV": 0.0, "magnetic_order_without_4f_moments": "ferromagnetic", "net_spin_moment_without_4f_moments_μB_per_formula_unit": 0.69, "largest_atomic_spin_moment_without_4f_moments_μB": 0.4}, "measured": ["Measured at an unlisted temperature: a = 3.577 Å and c = 5.616 Å (Spedding et al., Acta Crystallographica, 1956; COD 9010994). The relaxed volume is 3.0% larger."], "notes_on_the_results": {"notes": ["Relaxed Ho: space group P6_3/mmc, 2 atoms in the primitive cell, 32.04 Å³ per atom, 8.55 g/cm³", "Neighbours: Ho has 12 Ho (6 at 3.55 and 6 at 3.58 Å) [anticuboctahedron].", "Formation energy: 0.000 eV per atom, from hcp Ho (space group P6_3/mmc, with weak ferromagnetic 5d moments in r²SCANh).", "Magnetism: ferromagnetic, with a net moment of 0.69 μB per formula unit (μ₀M = 0.252 T). The moments within atomic spheres, whose radii are about 0.4 of each atom's shortest bond and so grow with it, are Ho 0.40 μB. Ho's 4f moment is left out, since its 4f electrons are held in the core. r²SCAN searched the magnetic orders from seven collinear starts, and its best with opposed spins was then relaxed in r²SCANh too. In r²SCANh that lies 10.5 meV per Ho above parallel spins, give or take 20 on these k-meshes, which is too little to rank them. In r²SCAN itself, the best order with opposed spins lies 3.7 meV per Ho above parallel spins.", "r²SCAN had relaxed the crystal to 31.69 Å³ per atom.", "Band gap (r²SCANh): none, so it is a metal."]}, "run_times": {"this_calculation": ["Our DFT code, r²SCAN single point, 16 runs: from 4 s (2 atoms, 1,152 k-points, light settings) to 35 s (4 atoms, 576 k-points, spin-polarised, light settings) on 4 vCPUs, summing to 3.8 min.", "Our DFT code, r²SCAN single point (4 atoms, 1,800 k-points, spin-polarised): 12 s on 16 vCPUs (AMD EPYC).", "Our DFT code, r²SCAN relaxation, 3 runs (2 atoms, 5 steps): from 6 s (1,764 k-points) to 17 s (1,764 k-points, spin-polarised) on 4 vCPUs, summing to 35 s.", "Our DFT code, r²SCAN relaxation, 5 runs (spin-polarised): from 9 s (4 atoms, 484 k-points, 5 steps) to 26 s (2 atoms, 4,332 k-points, 2 steps) on 16 vCPUs, summing to 80 s.", "Our DFT code, r²SCANh single point, 2 runs (spin-polarised): 3.5 min (4 atoms, 484 k-points) and 4.5 min (2 atoms, 968 k-points) on 16 vCPUs (AMD EPYC).", "Our DFT code, r²SCANh relaxation, 2 runs (spin-polarised): 13 min (4 atoms, 484 k-points, 5 steps) and 18 min (2 atoms, 968 k-points, 4 steps) on 16 vCPUs.", "Together these used 11 vCPU-hours."]}}